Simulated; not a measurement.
{"material": "AlN/Al₀.₈₇₅Ga₀.₁₂₅N on AlN(0001)", "family": "junctions of wurtzite nitrides and oxides", "design": {"substrate": "AlN", "face": "0001", "first": "AlN", "second": "Al0.875Ga0.125N"}, "junction": "AlN/Al₀.₈₇₅Ga₀.₁₂₅N on AlN(0001)", "substrate": "AlN", "face": "0001", "method": "VASP. Each layer is strained to the substrate's lattice and relaxed in r²SCAN+rVV10. Its band edges are HSE06's, plus the shift that spin–orbit coupling gives the valence edge in r²SCAN. A superlattice of the two, relaxed in r²SCAN, lines them up. An alloy's conduction edge is the centre of its lowest unfolded valley.", "check_against_measurements": {"summary": "Against ten measured wurtzite junctions, all with GaN or ZnO as one side, changes in the barrier for holes were worse than predicting none. That comes from ScAlN on GaN, which missed a second-hand value (Jin et al., 2020, as quoted by Lonergan et al., 2026) by 0.79 eV. Our DFT code gives the same barrier within 0.01, and the cause is unchecked. Scandium was left out of these rules after that was seen. The other nine missed by 0.07 on average, where their measured barriers average only 0.11 and none is over 0.25, so they miss the bar too. Of four barriers for electrons, two came out at about half the measured value, and one at over twice it. Larger barriers are unchecked, and the gaps weren't scored.", "properties": {"barrier for electrons": {"bar": "missed, with only four measured junctions against the six needed, which were 0.18 eV off on barriers that average 0.33", "least_change_taken_as_resolved": "0.35 eV"}, "barrier for holes": {"bar": "missed, with an error in a change of 0.25 eV, or 0.09 without one junction with scandium, where predicting no change has 0.17 and the bar is half of that", "least_change_taken_as_resolved": "0.35 eV"}}, "failed": {"barrier for holes, counting one junction with scandium, which was then left out of the family": "an error in a change of 0.25 eV, against a bar of 0.09 and 0.17 for predicting no change"}}, "limits": "The atoms are at rest and the interfaces abrupt. Each layer is taken as coherent and uniform, whether or not it could be grown so. This method's gaps are mostly too small, by up to about 0.3 eV in cubic III–V compounds, 0.5 in cubic II–VI ones and 0.9 in ZnO, so it can close a narrow gap that is really open. On this polar face the layers' polarisation gives them fields. The barriers are the steps at the interfaces, without those. An alloy's small cell can split its top valence bands without any strain, which lifts its valence edge. The small cell also mixes the valleys, so the conduction edge can lie 0.3 eV above the cell's lowest level, and is then uncertain by about 0.1. The line-up is the mean over two cuts of the alloy's cell, of which the first is shown.", "definition": "A barrier is the step in energy that a carrier meets in passing from the first layer into the second, as the mean of the superlattice's two interfaces. For electrons it is the second layer's conduction edge less the first's, and for holes the first layer's valence edge less the second's.", "barriers_eV": {"HSE06": {"electrons": -0.258, "holes": -0.051}, "HSE06 with spin–orbit coupling": {"electrons": -0.258, "holes": -0.052}}, "alignment_as_calculated": "of type I, with both carriers in the second layer, though its smaller barrier is near enough to zero for the method's error to change the type", "fields_along_0001_in_the_superlattices_layers_MV_per_cm": [1.0, -1.2], "first_layer": {"material": "AlN", "cell": "four atoms", "unstrained_a_by_Vegards_law_A": 3.102, "mean_strain_in_plane_percent": 0.0, "strain_along_growth_axis_percent": 0.0, "mean_tensile_stress_in_plane_GPa": 0.0, "mean_bond_lengths_A": {"Al–N": 1.888}, "band_gap_eV": {"HSE06": 5.637, "HSE06 with spin–orbit coupling": 5.636}, "HSE06_valleys_above_conduction_edge_eV": {"Γ": [-0.0], "U": [0.67, 0.67, 0.67], "K": [0.71], "M": [1.55, 1.55, 1.55]}, "r2SCAN_splitting_of_top_two_valence_bands_eV": 0.223, "structure_before_relaxing": {"cell_A": [[3.102, 0.0, 0.0], [-1.551, 2.686, 0.0], [0.0, 0.0, 4.97]], "symbols": ["Al", "N", "Al", "N"], "positions_A": [[-0.0, 1.791, 1.242], [-0.0, 1.791, 3.106], [1.551, 0.895, 3.728], [1.551, 0.895, 0.621]]}, "structure_after_relaxing": {"cell_A": [[3.102, 0.0, 0.0], [-1.551, 2.686, 0.0], [0.0, 0.0, 4.97]], "symbols": ["Al", "N", "Al", "N"], "positions_A": [[0.0, 1.791, 1.226], [-0.0, 1.791, 3.123], [1.551, 0.895, 3.711], [1.551, 0.895, 0.638]]}}, "second_layer": {"material": "Al0.875Ga0.125N", "cell": "one special quasirandom structure of 32 atoms", "unstrained_a_by_Vegards_law_A": 3.112, "mean_strain_in_plane_percent": -0.32, "strain_along_growth_axis_percent": 0.25, "mean_tensile_stress_in_plane_GPa": -1.5, "mean_bond_lengths_A": {"Al–N": 1.886, "Ga–N": 1.937}, "band_gap_eV": {"HSE06": 5.328, "HSE06 with spin–orbit coupling": 5.327}, "HSE06_valleys_above_conduction_edge_eV": {"Γ": [0.0], "U": [0.86, 0.86, 0.86], "K": [1.01], "M": [1.7, 1.74, 1.7]}, "r2SCAN_splitting_of_top_two_valence_bands_by_strain_and_the_cells_low_symmetry_eV": 0.08, "structure_before_relaxing": {"cell_A": [[6.204, 0.0, 0.0], [-3.102, 5.373, 0.0], [0.0, 0.0, 10.011]], "symbols": ["Al", "N", "Al", "N", "Al", "N", "Al", "N", "Al", "N", "Al", "N", "Al", "N", "Al", "N", "Al", "N", "Al", "N", "Al", "N", "Ga", "N", "Al", "N", "Al", "N", "Ga", "N", "Al", "N"], "positions_A": [[-0.0, 1.791, 1.251], [-0.0, 1.791, 3.129], [1.551, 0.895, 3.754], [1.551, 0.895, 0.626], [-0.0, 1.791, 6.257], [-0.0, 1.791, 8.134], [1.551, 0.895, 8.76], [1.551, 0.895, 5.631], [-1.551, 4.477, 1.251], [-1.551, 4.477, 3.129], [-0.0, 3.582, 3.754], [-0.0, 3.582, 0.626], [-1.551, 4.477, 6.257], [-1.551, 4.477, 8.134], [-0.0, 3.582, 8.76], [-0.0, 3.582, 5.631], [3.102, 1.791, 1.251], [3.102, 1.791, 3.129], [4.653, 0.895, 3.754], [4.653, 0.895, 0.626], [3.102, 1.791, 6.257], [3.102, 1.791, 8.134], [4.653, 0.895, 8.76], [4.653, 0.895, 5.631], [1.551, 4.477, 1.251], [1.551, 4.477, 3.129], [3.102, 3.582, 3.754], [3.102, 3.582, 0.626], [1.551, 4.477, 6.257], [1.551, 4.477, 8.134], [3.102, 3.582, 8.76], [3.102, 3.582, 5.631]]}, "structure_after_relaxing": {"cell_A": [[6.204, 0.0, 0.0], [-3.102, 5.373, 0.0], [0.0, 0.0, 10.017]], "symbols": ["Al", "N", "Al", "N", "Al", "N", "Al", "N", "Al", "N", "Al", "N", "Al", "N", "Al", "N", "Al", "N", "Al", "N", "Al", "N", "Ga", "N", "Al", "N", "Al", "N", "Ga", "N", "Al", "N"], "positions_A": [[0.008, 1.793, 1.251], [0.006, 1.791, 3.143], [1.551, 0.893, 3.743], [1.551, 0.896, 0.635], [0.003, 1.792, 6.236], [0.034, 1.812, 8.132], [1.551, 0.895, 8.751], [1.551, 0.892, 5.644], [-1.551, 4.479, 1.239], [-1.551, 4.481, 3.133], [-0.004, 3.581, 3.732], [-0.002, 3.58, 0.645], [-1.551, 4.478, 6.247], [-1.551, 4.477, 8.154], [-0.007, 3.579, 8.763], [-0.037, 3.564, 5.622], [3.094, 1.793, 1.251], [3.096, 1.791, 3.143], [4.653, 0.898, 3.729], [4.653, 0.898, 0.707], [3.099, 1.792, 6.236], [3.068, 1.812, 8.132], [4.653, 0.904, 8.773], [4.653, 0.935, 5.626], [1.551, 4.47, 1.249], [1.551, 4.474, 3.148], [3.106, 3.581, 3.732], [3.104, 3.58, 0.645], [1.551, 4.475, 6.242], [1.551, 4.44, 8.191], [3.109, 3.579, 8.763], [3.139, 3.564, 5.622]]}}, "superlattice_before_relaxing": {"cell_A": [[6.204, 0.0, 0.0], [-3.102, 5.373, 0.0], [0.0, 0.0, 29.936]], "symbols": ["Al", "N", "Al", "N", "Al", "N", "Al", "N", "Al", "N", "Al", "N", "Al", "N", "Al", "N", "Al", "N", "Al", "N", "Al", "N", "Al", "N", "Al", "N", "Al", "N", "Al", "N", "Al", "N", "Al", "N", "Al", "N", "Al", "N", "Al", "N", "Al", "N", "Al", "N", "Al", "N", "Al", "N", "Al", "N", "Al", "N", "Al", "N", "Al", "N", "Al", "N", "Al", "N", "Al", "N", "Al", "N", "Al", "N", "Al", "N", "Al", "N", "Ga", "N", "Al", "N", "Al", "N", "Ga", "N", "Al", "N", "Al", "N", "Al", "N", "Al", "N", "Al", "N", "Al", "N", "Al", "N", "Al", "N", "Al", "N"], "positions_A": [[-0.0, 1.791, 1.226], [-0.0, 1.791, 3.123], [1.551, 0.895, 3.711], [1.551, 0.895, 0.638], [-0.0, 1.791, 6.196], [-0.0, 1.791, 8.093], [1.551, 0.895, 8.681], [1.551, 0.895, 5.608], [-0.0, 1.791, 11.166], [-0.0, 1.791, 13.063], [1.551, 0.895, 13.651], [1.551, 0.895, 10.578], [-1.551, 4.477, 1.226], [-1.551, 4.477, 3.123], [-0.0, 3.582, 3.711], [-0.0, 3.582, 0.638], [-1.551, 4.477, 6.196], [-1.551, 4.477, 8.093], [-0.0, 3.582, 8.681], [-0.0, 3.582, 5.608], [-1.551, 4.477, 11.166], [-1.551, 4.477, 13.063], [-0.0, 3.582, 13.651], [-0.0, 3.582, 10.578], [3.102, 1.791, 1.226], [3.102, 1.791, 3.123], [4.653, 0.895, 3.711], [4.653, 0.895, 0.638], [3.102, 1.791, 6.196], [3.102, 1.791, 8.093], [4.653, 0.895, 8.681], [4.653, 0.895, 5.608], [3.102, 1.791, 11.166], [3.102, 1.791, 13.063], [4.653, 0.895, 13.651], [4.653, 0.895, 10.578], [1.551, 4.477, 1.226], [1.551, 4.477, 3.123], [3.102, 3.582, 3.711], [3.102, 3.582, 0.638], [1.551, 4.477, 6.196], [1.551, 4.477, 8.093], [3.102, 3.582, 8.681], [3.102, 3.582, 5.608], [1.551, 4.477, 11.166], [1.551, 4.477, 13.063], [3.102, 3.582, 13.651], [3.102, 3.582, 10.578], [0.008, 1.793, 16.162], [0.006, 1.791, 18.054], [1.551, 0.893, 18.654], [1.551, 0.896, 15.545], [0.003, 1.792, 21.147], [0.034, 1.812, 23.042], [1.551, 0.895, 23.661], [1.551, 0.892, 20.554], [-1.551, 4.479, 16.149], [-1.551, 4.481, 18.044], [-0.004, 3.581, 18.643], [-0.002, 3.58, 15.555], [-1.551, 4.478, 21.158], [-1.551, 4.477, 23.064], [-0.007, 3.579, 23.674], [-0.037, 3.564, 20.532], [3.094, 1.793, 16.162], [3.096, 1.791, 18.054], [4.653, 0.898, 18.639], [4.653, 0.898, 15.617], [3.099, 1.792, 21.147], [3.068, 1.812, 23.042], [4.653, 0.904, 23.683], [4.653, 0.935, 20.536], [1.551, 4.47, 16.159], [1.551, 4.474, 18.058], [3.106, 3.581, 18.643], [3.104, 3.58, 15.555], [1.551, 4.475, 21.153], [1.551, 4.44, 23.102], [3.109, 3.579, 23.674], [3.139, 3.564, 20.532], [0.008, 1.793, 26.179], [0.006, 1.791, 28.071], [1.551, 0.893, 28.671], [1.551, 0.896, 25.562], [-1.551, 4.479, 26.167], [-1.551, 4.481, 28.061], [-0.004, 3.581, 28.66], [-0.002, 3.58, 25.572], [3.094, 1.793, 26.179], [3.096, 1.791, 28.071], [4.653, 0.898, 28.657], [4.653, 0.898, 25.634], [1.551, 4.47, 26.176], [1.551, 4.474, 28.075], [3.106, 3.581, 28.66], [3.104, 3.58, 25.572]]}, "superlattice_after_relaxing": {"cell_A": [[6.204, 0.0, 0.0], [-3.102, 5.373, 0.0], [0.0, 0.0, 29.936]], "symbols": ["Al", "N", "Al", "N", "Al", "N", "Al", "N", "Al", "N", "Al", "N", "Al", "N", "Al", "N", "Al", "N", "Al", "N", "Al", "N", "Al", "N", "Al", "N", "Al", "N", "Al", "N", "Al", "N", "Al", "N", "Al", "N", "Al", "N", "Al", "N", "Al", "N", "Al", "N", "Al", "N", "Al", "N", "Al", "N", "Al", "N", "Al", "N", "Al", "N", "Al", "N", "Al", "N", "Al", "N", "Al", "N", "Al", "N", "Al", "N", "Al", "N", "Ga", "N", "Al", "N", "Al", "N", "Ga", "N", "Al", "N", "Al", "N", "Al", "N", "Al", "N", "Al", "N", "Al", "N", "Al", "N", "Al", "N", "Al", "N"], "positions_A": [[-0.001, 1.79, 1.221], [-0.0, 1.791, 3.119], [1.551, 0.896, 3.71], [1.551, 0.894, 0.632], [-0.0, 1.791, 6.198], [0.0, 1.791, 8.095], [1.551, 0.896, 8.686], [1.551, 0.895, 5.607], [-0.0, 1.791, 11.172], [-0.001, 1.791, 13.069], [1.551, 0.896, 13.659], [1.551, 0.896, 10.582], [-1.551, 4.477, 1.224], [-1.551, 4.477, 3.12], [0.0, 3.582, 3.711], [-0.001, 3.582, 0.63], [-1.551, 4.477, 6.198], [-1.551, 4.477, 8.095], [0.0, 3.582, 8.685], [0.0, 3.582, 5.608], [-1.551, 4.477, 11.173], [-1.551, 4.477, 13.069], [0.0, 3.582, 13.661], [0.0, 3.582, 10.582], [3.103, 1.79, 1.221], [3.102, 1.791, 3.119], [4.653, 0.895, 3.711], [4.653, 0.895, 0.627], [3.102, 1.791, 6.198], [3.102, 1.791, 8.095], [4.653, 0.895, 8.685], [4.653, 0.895, 5.608], [3.102, 1.791, 11.172], [3.103, 1.791, 13.069], [4.653, 0.895, 13.661], [4.653, 0.896, 10.581], [1.551, 4.478, 1.221], [1.551, 4.477, 3.119], [3.102, 3.582, 3.711], [3.103, 3.582, 0.63], [1.551, 4.477, 6.198], [1.551, 4.477, 8.095], [3.102, 3.582, 8.685], [3.102, 3.582, 5.608], [1.551, 4.478, 11.172], [1.551, 4.478, 13.069], [3.102, 3.582, 13.661], [3.102, 3.582, 10.582], [0.001, 1.79, 16.148], [0.002, 1.79, 18.046], [1.551, 0.894, 18.643], [1.551, 0.896, 15.554], [0.004, 1.792, 21.142], [0.035, 1.812, 23.042], [1.551, 0.895, 23.663], [1.551, 0.893, 20.548], [-1.551, 4.479, 16.147], [-1.551, 4.48, 18.042], [-0.004, 3.581, 18.635], [0.0, 3.582, 15.558], [-1.551, 4.478, 21.151], [-1.551, 4.477, 23.064], [-0.008, 3.579, 23.675], [-0.037, 3.563, 20.529], [3.101, 1.79, 16.148], [3.1, 1.79, 18.046], [4.653, 0.899, 18.639], [4.653, 0.895, 15.559], [3.098, 1.792, 21.142], [3.067, 1.812, 23.042], [4.653, 0.904, 23.679], [4.653, 0.935, 20.538], [1.551, 4.478, 16.152], [1.551, 4.478, 18.054], [3.106, 3.581, 18.635], [3.102, 3.582, 15.558], [1.551, 4.474, 21.153], [1.551, 4.438, 23.106], [3.11, 3.579, 23.675], [3.139, 3.563, 20.529], [0.007, 1.793, 26.183], [0.004, 1.792, 28.08], [1.551, 0.894, 28.673], [1.551, 0.896, 25.569], [-1.551, 4.478, 26.172], [-1.551, 4.478, 28.073], [-0.0, 3.582, 28.67], [-0.003, 3.579, 25.577], [3.095, 1.793, 26.183], [3.098, 1.792, 28.08], [4.653, 0.895, 28.663], [4.653, 0.898, 25.636], [1.551, 4.47, 26.176], [1.551, 4.473, 28.076], [3.102, 3.582, 28.67], [3.105, 3.579, 25.577]]}, "run_times": ["r²SCAN+rVV10 relaxation of a strained layer in VASP, 2 runs (4 to 32 atoms): 98 to 736 s each on 16 vCPUs (AMD EPYC, Intel Xeon).", "r²SCAN and HSE06 levels of a strained layer in VASP, 2 runs (4 to 32 atoms): 66 to 827 s each on 16 vCPUs (AMD EPYC, Intel Xeon).", "r²SCAN levels of a strained layer, without and with spin–orbit coupling, in VASP, 2 runs (4 to 32 atoms): 37 to 411 s each on 16 vCPUs (Intel Xeon).", "r²SCAN relaxation of the superlattice in VASP, 2 runs (96 atoms): 465 to 632 s each on 60 vCPUs (Intel Xeon)."]}